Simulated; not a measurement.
{"formula": "La4Si2O7Se3", "space_group": "I4_1/amd", "property": "band gap", "method": {"name": "HSE06, without phonons or spin–orbit coupling, but for the values that name the coupling", "program": "dft", "known_error": "In our tests on 150 semiconductors to which it gave 1 to 4 eV, HSE06 missed the measured gap by 0.3 eV on average, and was up to about 1 eV too narrow in ionic ones."}, "notes": ["HSE06's band edges were sought on its k-mesh, at points where the ground state's bands lie at or near their edges, and where its own levels pointed to a narrower gap. So a place that symmetry doesn't fix is usually taken from those bands, and is only rough.", "Coordinates of k are in the reciprocal axes of the conventional cell."], "structure": {"origin_choice": 2, "cell": {"a": 12.307, "c": 14.75}, "sites": [["La", "16g", 0.1719, 0.4219, 0.875], ["La", "16h", 0, 0.0094, 0.3343], ["Si", "16h", 0, 0.1266, 0.0944], ["O", "8e", 0, 0.25, 0.1376], ["O", "16h", 0, 0.0274, 0.1698], ["O", "32i", 0.1155, 0.1098, 0.0421], ["Se", "4a", 0, 0.75, 0.125], ["Se", "4b", 0, 0.25, 0.375], ["Se", "16f", 0.3529, 0, 0]], "relaxed_in": "r²SCAN", "starting_structure": "a calculated one from the Materials Project"}, "values": {"band_gap_eV": 3.33, "gap_type": "indirect", "valence_top_at": "Γ", "conduction_bottom_at": "near k = (0.33, 0.33, 0)", "least_direct_gap_eV": 3.37, "least_direct_gap_at": "Γ", "band_gap_with_spin_orbit_eV": 3.31}, "ground_state": {"method": "r²SCAN", "program": "dft", "energy_above_hull_meV_per_atom": 0, "band_gap_eV": 2.71, "magnetic_order": "none"}, "notes_on_the_results": {"notes": ["At their nearest, the two edges' k-points lie 0.24 Å⁻¹ apart.", "The gap with spin–orbit coupling is HSE06's, less the 0.02 eV that the coupling takes from the gap in r²SCAN on this structure."]}, "run_times": {"this_property": ["HSE06 single point with band energies (64 atoms, 2×2×2 k-mesh, bands at 2 k-points): 76 s on 32 vCPUs (Intel Xeon).", "r²SCAN+SOC single point with band energies (64 atoms, 2×2×2 k-mesh, with a search for the band edges over many further k-points): 1.8 min on 16 vCPUs (AMD EPYC).", "Together these used 69 vCPU-minutes.", "Of these, the runs added for a study of the band edges with spin–orbit coupling (methods run: r²SCAN+SOC) used 28 vCPU-minutes.", "A calculation may also rest on runs that weren't added for it."]}}